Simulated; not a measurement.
{"formula": "Cu7Ge", "space_group": "Fm-3m", "property": "surface energy and work function", "of": {"face": "(1 0 0)", "terminations": ["Cu3Ge, with 4 Cu at 1.81 Å beneath it as cut", "4 Cu, with Cu3Ge at 1.81 Å beneath it as cut"]}, "method": {"name": "r²SCAN on a slab", "program": "dft", "known_error": "In our r²SCAN tests, work functions were 0.2 eV too low on average and up to 0.7 (37 faces of 16 crystals), and five elements' mean surface energies within 21% of measurement; compounds' are untested."}, "notes": ["The surface stress is rough: in our test on one face of a metal, it went from 0.8 to 1.9 N/m with the mesh and the thickness.", "The cut breaks 45.8 Cu–Cu (2.56 Å) and 15.3 Cu–Ge (2.56 Å) bonds per nm², for the two new faces together.", "The slab's two sides differ, so its energy and stress are their means, and any pair of numbers is in the order of the terminations.", "The slab is bare and stoichiometric. A learned potential (PET-OMat) chose its cut and starting positions, from which r²SCAN relaxed it, with its middle held. A reconstruction may have been missed, and no other thickness was tried."], "values": {"mean_surface_energy_J_per_m2": 1.51, "work_function_eV": [4.5, 4.53], "mean_tensile_surface_stress_averaged_over_directions_N_per_m": 1.6, "outer_atoms_move_out_from_slab_middle_A": [{"Cu": -0.08, "Ge": 0.1}, {"Cu": -0.08}]}, "structure": {"cell": {"a": 7.241}, "sites": [["Cu", "4a", 0, 0, 0], ["Cu", "24d", 0, 0.25, 0.25], ["Ge", "4b", 0.5, 0.5, 0.5]], "relaxed_in": "r²SCAN", "starting_structure": "a calculated one from the Alexandria database", "slab": {"atoms": 24, "thickness_A": 10.9, "surface_cell": {"a": 5.12, "b": 5.12, "gamma": 90.0}}}, "ground_state": {"method": "r²SCAN", "program": "dft", "energy_above_hull_meV_per_atom": 11, "magnetic_order": "none"}, "run_times": {"this_property": ["The learned potential PET-OMat, first guess at the structure, which DFT may not use (8 atoms): 10 s on 4 vCPUs (AMD EPYC).", "The learned potential PET-OMat, screening and relaxations of candidate slabs, 3 runs (at most 112 atoms): from 23 s (1 face) to 66 s (7 faces) on 16 vCPUs (AMD EPYC), summing to 1.9 min.", "r²SCAN relaxation in a fixed cell, 3 runs (cell with vacuum, 4 steps): from 40 s (24 atoms, 64 k-points) to 6.5 min (32 atoms, 40 k-points) on 4 vCPUs, summing to 7.9 min.", "r²SCAN single point, 6 runs: from 34 s (8 atoms, 1,936 k-points) to 4.1 min (32 atoms, 88 k-points, cell with vacuum) on 4 vCPUs, summing to 10 min.", "r²SCAN relaxation in a fixed cell (32 atoms, 40 k-points, cell with vacuum, 4 steps): 29 s on 16 vCPUs (AMD EPYC).", "r²SCAN single point (32 atoms, 88 k-points, cell with vacuum): 51 s on 16 vCPUs (AMD EPYC).", "Together these used 2.1 vCPU-hours.", "These runs were for 4 cuts of its faces together."]}}